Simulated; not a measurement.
{"formula": "MgSb2F12", "space_group": "P-1", "property": "refractive index and optical absorption", "method": {"name": "r²SCAN+rVV10 by independent particles, moved to HSE06's gap, without excitons, local fields, phonons or spin–orbit coupling", "program": "dft", "known_error": "In our tests on 54 crystals with direct gaps over 1.2 eV, it missed the refractive index measured below the gap by 3% on average, while Abbe numbers were about a quarter too high, and absorption near the edge was often only half the measured."}, "notes": ["Local fields would lower the index and the absorption most for light polarised perpendicular to its layers. In our tests on four layered semiconductors, that index less the one within the layers was 0.2 to 0.6 too high, so a large birefringence may be half the real one, and a small one many times too small or of the wrong sign. If p, d or f levels of Sb form a band edge, spin–orbit coupling mixes them, which can brighten a weak or forbidden transition, though not one that parity forbids, and can shrink the spread between polarisations.", "The onsets rest on HSE06's gap, which is too narrow in such halides, and leave out excitons, which lower a real edge and so take back part of that error. In our tests on five, that gap lay from 1.5 eV under the measured edge of absorption to 0.3 above it.", "The remaining notes are on the crystal's structure and ground state.", "The gap of a halide in r²SCAN+rVV10 is typically 25 to 35% too narrow, by our tests."], "values": {"refractive_index_at_long_wavelengths": 1.46, "electronic_permittivity": 2.13, "refractive_index_at_589_nm": 1.47, "birefringence_at_long_wavelengths": 0.007, "birefringence_at_589_nm": 0.007, "abbe_number": 84, "onset_of_direct_absorption_at_1_per_μm_eV": 7.16, "onset_above_band_gap_eV": 0.12, "onset_of_direct_absorption_at_10_per_μm_eV": 7.78, "direct_absorption_at_589_nm_per_μm": 0, "efficiency_of_an_ideal_solar_cell_0.5_μm_thick_by_direct_absorption_percent": 0.0}, "structure": {"cell": {"a": 4.933, "b": 5.337, "c": 8.507, "alpha": 74.33, "beta": 89.59, "gamma": 63}, "sites": [["Mg", "1a", 0, 0, 0], ["Sb", "2i", 0.2654, 0.5104, 0.7337], ["F", "2i", 0.0092, 0.7339, 0.8724], ["F", "2i", 0.0345, 0.2604, 0.4468], ["F", "2i", 0.0737, 0.26, 0.807], ["F", "2i", 0.4502, 0.7464, 0.0636], ["F", "2i", 0.4575, 0.7456, 0.7112], ["F", "2i", 0.4617, 0.7467, 0.3708]], "relaxed_in": "r²SCAN+rVV10", "starting_structure": "a guess, made by putting other elements into another crystal's structure, and relaxing or resizing it with learned potentials"}, "ground_state": {"method": "r²SCAN+rVV10", "program": "dft", "energy_above_hull_meV_per_atom": 0, "magnetic_order": "none"}, "notes_on_the_results": {"notes": ["Every transition is moved up by 1.50 eV, which makes the least direct gap 7.05 eV, as in HSE06. That is also its band gap, to within 0.02 eV.", "The transition across r²SCAN+rVV10's least direct gap, at Γ, is weak: its Kane energy 2|p|²/m is 0.49 eV, as a mean over polarisations. The first transition at that point whose mean Kane energy is 1 eV or more lies 0.27 eV higher.", "Some polarisation reaches 1 per μm at 7.07 eV, and at 7.31 eV all of them do, a spread of 0.24 eV. The first polarisation lies at 13° from b and the last at 19° from c, 87° apart.", "Up to 14 eV, the mean ε₂, smoothed, has peaks of 1.1 at 8.8 eV and 2.8 at 12.0 eV."]}, "run_times": {"this_property": ["HSE06 single point with band energies (15 atoms, 32 k-points, bands at 1 k-point): 16 s on 16 vCPUs (AMD EPYC).", "r²SCAN+rVV10 single point with independent-particle optics, 2 runs (15 atoms, 108 k-points): 13 s (1 k-point for the optics, 30 empty bands) and 81 s (46 empty bands) on 16 vCPUs (AMD EPYC).", "Together these used 29 vCPU-minutes."]}}